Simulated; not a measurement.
{"formula": "MgGa", "space_group": "C2/m", "property": "electric field gradients and quadrupole couplings", "method": {"name": "r²SCAN", "program": "dft", "known_error": "In our tests on 74 crystals, 83 quadrupole couplings of various elements lay typically 10% from the measured ones, and within 25% four times in five, though small ones can be far off."}, "notes": ["The gradients are for atoms at rest. Vzz is the tensor's principal value of largest size. A coupling is the size of eQVzz/h, for the isotope's tabulated quadrupole moment Q (Stone, IAEA, INDC(NDS)-0833, 2021). A site's number counts its element's sites in the structure's order."], "caution": "Some of these results are doubtful; see the notes after them.", "values": {"sites": {"Mg1": {"Vzz_1e21_V_per_m2": -0.07, "asymmetry": 0.64, "isotope": "25Mg", "quadrupole_coupling_size_MHz": 0.349, "highest_NQR_line_MHz": 0.098}, "Mg2": {"Vzz_1e21_V_per_m2": -0.22, "asymmetry": 0.87, "isotope": "25Mg", "quadrupole_coupling_size_MHz": 1.04, "highest_NQR_line_MHz": 0.28}, "Ga1": {"Vzz_1e21_V_per_m2": -3.73, "asymmetry": 0.9, "Vzz_axis": "at 84° to its shortest bond (to Ga)", "isotope": "69Ga", "quadrupole_coupling_size_MHz": 15.4, "highest_NQR_line_MHz": 8.69}, "Ga2": {"Vzz_1e21_V_per_m2": 2.58, "asymmetry": 0.7, "Vzz_axis": "along b", "isotope": "69Ga", "quadrupole_coupling_size_MHz": 10.7, "highest_NQR_line_MHz": 5.75}}}, "structure": {"cell": {"a": 19.797, "b": 3.082, "c": 4.931, "beta": 93.71}, "sites": [["Mg", "4i", 0.07, 0, 0.3544], ["Mg", "4i", 0.1786, 0, 0.8844], ["Ga", "4i", 0.3036, 0, 0.6184], ["Ga", "4i", 0.4482, 0, 0.1566]], "relaxed_in": "r²SCAN", "starting_structure": "a calculated one from the Alexandria database"}, "ground_state": {"method": "r²SCAN", "program": "dft", "energy_above_hull_meV_per_atom": 53, "magnetic_order": "none"}, "notes_on_the_results": {"notes": ["At Ga1, a coarser mesh of k-points changes the gradient by 5%.", "At Ga2, a coarser mesh of k-points changes the gradient by 6%.", "By Löwdin's projections, Ga1's p orbital along the axis of Vzz holds 1.12 electrons, and the two across it 0.82 each on average; Ga2's p orbital along the axis of Vzz holds 0.85 electrons, and the two across it 1.00 each on average. These counts move charge from anions to cations, so they compare only between sites with like neighbours, and to about 0.03 electron. In our tests such counts followed large changes of a gradient, but not always those of about 10%.", "At Mg1 and Mg2, a coarser mesh of k-points may change the gradient by up to a quarter, or by 0.04 × 10²¹ V/m² where it is small.", "Where the asymmetry is near 1, Vzz's sign and axis say little.", "The remaining notes are on the crystal's structure and ground state.", "The crystal lies 53 meV per atom above another structure of this formula, one built by analogy with a form of CaGa, in space group Cmcm.", "Another structure of this formula, one from the Materials Project in space group I4_1/a, lies 45 meV per atom below the crystal."]}, "run_times": {"this_property": ["r²SCAN single point with electric field gradients, 2 runs (8 atoms): 35 s (1,625 k-points) and 36 s (3,136 k-points) on 16 vCPUs (Intel Xeon).", "r²SCAN single point (8 atoms, 640 k-points): 21 s on 16 vCPUs (Intel Xeon).", "Together these used 25 vCPU-minutes."]}}